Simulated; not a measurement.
{"formula": "ZrO2", "space_group": "Pnma", "property": "Bader charges", "method": {"name": "r²SCAN, with Bader's analysis of the density", "program": "our DFT code", "known_error": "In our tests on over 100 crystals, our DFT code's and VASP's mean charges of an element differed by 0.01 e in the median, and by about 0.3 e at most, in perchlorates, where our DFT code's match a calculation with all the electrons."}, "notes": ["Sites are numbered by element in the order of the structure's list, and are given only where an element's atoms differ by 0.05 e or more.", "A Bader charge is not an oxidation state: in a salt it's usually smaller, and in an alloy it also counts how the atoms share the space.", "Our own script averages the atoms' charges, and gives any maximum of the density on a bond between two like atoms of a non-metal or metalloid to those atoms.", "The remaining notes are on the crystal's structure and ground state.", "A real form can lie above another if it is made at high pressure or temperature. DFT can also misrank two forms, as r²SCAN puts rutile above anatase, and hcp Co above bcc.", "The gap in r²SCAN is typically 20 to 30% too narrow, by our tests."], "structure": {"cell": {"a": 7.677, "b": 3.446, "c": 5.418}, "sites": [["Zr", "4c", 0.1693, 0.25, 0.1446], ["O", "4c", 0.3565, 0.25, 0.8703], ["O", "4c", 0.3901, 0.25, 0.392]], "relaxed_in": "r²SCAN", "starting_structure": "a calculated one from the Alexandria database"}, "values": {"mean_charges_e": {"Zr": 2.68, "O": -1.34}, "charges_of_unlike_sites_e": {"O1": -1.31, "O2": -1.36}, "mean_basin_volumes_Å3": {"Zr": 10.0, "O": 12.9}}, "ground_state": {"method": "r²SCAN", "program": "our DFT code", "energy_above_hull_meV_per_atom": 27, "magnetic_order": "none"}, "notes_on_the_results": {"notes": ["The remaining notes are on the crystal's structure and ground state.", "The crystal lies 27 meV per atom above another structure of this formula, a measured one (COD 2300296) in space group P2_1/c."]}, "run_times": {"this_property": ["Our DFT code, r²SCAN single point with Bader charges (12 atoms, 280 k-points): 15 s on 4 vCPUs (AMD EPYC)."]}}